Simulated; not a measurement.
{"formula": "Ba3NpZr2O9", "space_group": "P-3m1", "property": "altermagnetism and spin splitting", "method": {"name": "r²SCAN+U (U = 1 eV on Np)", "program": "dft", "known_error": "Its classing of a given order agreed with a second analysis for all 137 antiferromagnets in our tests, so it is as sure as the calculated order and structure."}, "notes": ["These values belong to the calculated collinear order, which may well not be the real one, and another order would have others.", "The values leave out spin–orbit coupling.", "The remaining notes are on the crystal's structure and ground state.", "The moments on neptunium are the spins alone, without the orbital moment, which opposes the spin and is usually as large or larger. The real moments on neptunium, and their order, may be quite different, or they may vanish.", "With spin–orbit coupling a gap in r²SCAN+U is usually too narrow, so it needn't be nearer the real one than the gap without.", "r²SCAN+U can choose the wrong magnetic order, or give one to a crystal that really has none."], "caution": "The crystal's structure or ground state is in some doubt; see the notes after the results.", "values": {"is_altermagnet": false, "largest_spin_moment_within_a_sphere_μB": 2.57}, "structure": {"cell": {"a": 6.05, "c": 7.434}, "sites": [["Ba", "1a", 0, 0, 0], ["Ba", "2d", "1/3", "2/3", 0.3264], ["Np", "1b", 0, 0, 0.5], ["Zr", "2d", "1/3", "2/3", 0.8388], ["O", "3e", 0.5, 0, 0], ["O", "6i", 0.1715, 0.8285, 0.6754]], "relaxed_in": "r²SCAN+U (U = 1 eV on Np)", "starting_structure": "a calculated one from the Alexandria database"}, "ground_state": {"method": "r²SCAN+U", "program": "dft", "energy_above_hull_meV_per_atom": 19, "magnetic_order": "antiferromagnetic", "kind_of_order_is_decided_in_this_method": false}, "notes_on_the_results": {"notes": ["In the calculated order, spins are opposed in 2/3 of the Np–Np pairs at 6.05 Å and in none at 7.43 Å. The real crystal's pattern can be another.", "It isn't an altermagnet, since a translation takes one spin's atoms to the other's, which makes the two spins' bands the same at every k-point. None of the orders that were searched is one.", "The remaining notes are on the crystal's structure and ground state.", "The magnetic order is undecided, since the lowest states are too close to rank with confidence.", "The gap depends on the order: in r²SCAN+U and on the same k-points, another state, with a net moment of 3.0 μB per formula unit, has a gap that is 0.11 eV narrower."]}}